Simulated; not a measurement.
{"formula": "MgSnP2", "space_group": "I-42d", "property": "electric field gradients and quadrupole couplings", "method": {"name": "r²SCAN", "program": "dft", "known_error": "In our tests on 74 crystals, 83 quadrupole couplings of various elements lay typically 10% from the measured ones, and within 25% four times in five, though small ones can be far off."}, "notes": ["The gradients are for atoms at rest. Vzz is the tensor's principal value of largest size. A coupling is the size of eQVzz/h, for the isotope's tabulated quadrupole moment Q (Stone, IAEA, INDC(NDS)-0833, 2021).", "Spin–orbit coupling is left out, which can move the gradients at and beside Sn. In our tests it moved some heavy elements' by next to nothing, and Bi's in Bi₂Se₃ by over half.", "The remaining notes are on the crystal's structure and ground state.", "The gap in r²SCAN is typically 20 to 30% too narrow, by our tests."], "structure": {"cell": {"a": 5.901, "c": 11.494}, "sites": [["Mg", "4a", 0, 0, 0], ["Sn", "4b", 0, 0, 0.5], ["P", "8d", 0.2538, 0.25, 0.125]], "relaxed_in": "r²SCAN", "starting_structure": "a calculated one from the Materials Project"}, "values": {"sites": {"Mg": {"Vzz_1e21_V_per_m2": 0.37, "asymmetry": 0.0, "Vzz_axis": "along c", "isotope": "25Mg", "quadrupole_coupling_size_MHz": 1.78, "highest_NQR_line_MHz": 0.535}, "Sn": {"Vzz_1e21_V_per_m2": 0.125, "asymmetry": 0.0}, "P": {"Vzz_1e21_V_per_m2": -8.66, "asymmetry": 0.75}}}, "ground_state": {"method": "r²SCAN", "program": "dft", "energy_above_hull_meV_per_atom": 0, "magnetic_order": "none"}, "run_times": {"this_property": ["r²SCAN single point with electric field gradients (8 atoms, 200 k-points): 8 s on 4 vCPUs (AMD EPYC)."]}}